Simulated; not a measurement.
{"formula": "Ti3Cu3N", "space_group": "Fd-3m", "property": "orbital make-up of the electronic states", "method": {"name": "r²SCAN, with Löwdin's projections of the states", "program": "our DFT code", "known_error": "In our tests on 61 crystals, our DFT code and VASP agreed within 0.05 eV on a centre and 1 point on a share nine times in ten, but another choice of orbitals often changes a share by 10 to 60% of itself, and typically moves a centre by 0.1 eV, or by 0.3 for an early metal's d and 0.7 for a metal's p."}, "notes": ["Our DFT code projects the states on free atoms' orbitals, made orthogonal by Löwdin's method, and our own script averages over energy, so counts and shares are approximate.", "A shell's centre is the mean energy of the middle 80% of its filled states, over all its element's atoms, and its marks are the means around their 10% and 90% points. Its count includes its share of the bonds, so a formally empty shell has one too.", "What a shell has below the lowest energy that is counted, as in the 2s bands of N, O and F, is left out, so its count can be short.", "Energies are from the Fermi level, and states are counted down to −12 eV. A shell may have gaps between its marks, so its centre is a mean and needn't be a level. Weight in a distant band can pull a mark far out, and the centre too.", "Densities of states are of both spins, and are converged to about 5%, except beside narrow peaks and in dips. Those at the Fermi level are averaged over about 0.1 eV, so beside a steep edge they take in its tail.", "The rest of the states lies in shells that aren't named, such as most elements' outer s, or in no orbital, as between the atoms. Most metals' empty p shells aren't projected on, so their neighbours' counts and shares take in part of that weight."], "caution": "The crystal's structure or ground state is in some doubt; see the notes after the results.", "structure": {"origin_choice": 2, "cell": {"a": 11.152}, "sites": [["Ti", "48f", 0.4384, 0.125, 0.125], ["Cu", "16c", 0, 0, 0], ["Cu", "32e", 0.2086, 0.2086, 0.2086], ["N", "16d", 0.5, 0.5, 0.5]], "relaxed_in": "r²SCAN", "starting_structure": "a calculated one from the Alexandria database"}, "values": {"filled_shells": {"Ti 3d": {"electrons_per_atom": 2.8, "centre_eV": -2.12, "lower_mark_eV": -5.5, "upper_mark_eV": -0.2}, "Cu 3d": {"electrons_per_atom": 9.7, "centre_eV": -3.37, "lower_mark_eV": -4.5, "upper_mark_eV": -2.2}, "N 2p": {"electrons_per_atom": 4.2, "centre_eV": -5.32, "lower_mark_eV": -6.4, "upper_mark_eV": -3.6}}, "states_at_the_fermi_level_per_eV_per_atom": 0.77, "mean_states_per_eV_per_atom_in_ranges_from_the_fermi_level": {"−1.5 to 0 eV": 0.62, "−0.3 to 0 eV": 0.72, "0 to 0.3 eV": 0.82, "0 to 1.5 eV": 0.75}, "shares_at_the_fermi_level_percent": {"Ti 3d": 72, "Cu 3d": 10, "N 2p": 1, "the rest": 17}, "states_at_the_fermi_level_per_eV_per_atom_of_its_element": {"Ti 3d": 1.31, "Cu 3d": 0.19, "N 2p": 0.039}}, "ground_state": {"method": "r²SCAN", "program": "our DFT code", "energy_above_hull_meV_per_atom": 0, "magnetic_order": "ferromagnetic", "kind_of_order_is_decided_in_this_method": false}, "notes_on_the_results": {"notes": ["Within 1.5 eV of the Fermi level the density of states, per eV and atom and averaged over about 0.1 eV, is highest (0.91) at +1.05 eV. It stays above half of that from −0.97 to +1.43 eV. Within 1.5 eV of the Fermi level it is lowest (0.29) at −1.15 eV.", "The remaining notes are on the crystal's structure and ground state.", "The magnetic order is undecided, since the lowest states are too close to rank with confidence. DFT often gives a metal weak moments that the real one lacks, so this one's may not be real."]}, "run_times": {"this_property": ["Our DFT code, r²SCAN single point with density of states (28 atoms, 6×6×6 k-mesh, 10×10×10 k-mesh for the density of states, spin-polarised): 2.6 min on 16 vCPUs (Intel Xeon)."]}}